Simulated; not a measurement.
{"formula": "LiHSeO3", "space_group": "P2_12_12_1", "property": "effective masses", "method": {"name": "r²SCAN without spin–orbit coupling or phonons, as the bare bands' conductivity masses, averaged over each edge's carriers at 300 K", "program": "The DFT code and BoltzTraP2 26.3.1", "known_error": "We have no test on bands as narrow as its holes', whose masses depend strongly on the functional, and whose real carriers often hop as small polarons, while in our tests the electrons' masses of 12 semiconductors were 8% off HSE06's."}, "notes": ["A carrier's mass is the harmonic mean over directions.", "The distance to the next band is the least at one k-point, among the states within 0.1 eV of the edge.", "Coordinates of k are in the reciprocal axes of the conventional cell.", "The remaining notes are on the crystal's structure and ground state.", "The gap in r²SCAN is typically 20 to 30% too narrow, by our tests."], "structure": {"cell": {"a": 5.058, "b": 5.223, "c": 11.191}, "sites": [["Li", "4a", 0.0067, 0.0666, 0.1671], ["H", "4a", 0.0174, 0.0626, 0.5803], ["Se", "4a", 0.1182, 0.4845, 0.6027], ["O", "4a", 0.1424, 0.4135, 0.1929], ["O", "4a", 0.1808, 0.1437, 0.6155], ["O", "4a", 0.2366, 0.5422, 0.4658]], "relaxed_in": "r²SCAN", "starting_structure": "a calculated one from the Materials Project"}, "values": {"electron_mass_mₑ": 2.2, "electron_masses_by_direction_mₑ": {"along b": 1.1, "along c": 3.2, "along a": 7.6}, "electron_density_of_states_mass_mₑ": 4.2, "effective_density_of_conduction_states_at_300_K_per_cm3": 2.1e+20, "conduction_bottom_at": "near k = (0.01, 0.45, 0)", "distance_to_the_next_conduction_band_eV": 0.0, "hole_mass_mₑ": 4.8, "hole_masses_by_direction_mₑ": {"along a": 3.1, "along b": 4.8, "along c": 11}, "hole_density_of_states_mass_mₑ": 6.4, "effective_density_of_valence_states_at_300_K_per_cm3": 4.1e+20, "valence_top_at": "zone-boundary point k = (0.5, 0, 0)", "distance_to_the_next_valence_band_eV": 0.0}, "ground_state": {"method": "r²SCAN", "program": "dft", "energy_above_hull_meV_per_atom": 0, "magnetic_order": "none"}, "notes_on_the_results": {"notes": ["Two bands meet at the valence top."]}, "run_times": {"this_property": ["r²SCAN single point with band energies, 6 runs (24 atoms, 32 k-points): from 11 s (bands at 42 k-points) to 38 s (bands at 320 k-points) on 16 vCPUs (AMD EPYC), summing to 2.6 min.", "r²SCAN single point with band energies (24 atoms, 32 k-points, bands at 2 k-points): 15 s on 4 vCPUs (AMD EPYC).", "BoltzTraP2, band interpolation and Boltzmann transport (24 atoms, 8 bands, 584 irreducible k-points): 14 s on 4 vCPUs (AMD EPYC).", "Together these used 43 vCPU-minutes."]}}